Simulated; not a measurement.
{"formula": "Bi2CdGeO6", "space_group": "Pbcn", "property": "phonon spectrum", "method": {"name": "harmonic phonons by finite displacements in r²SCAN", "program": "Our DFT code for the forces and phonopy 4.13 for the interpolation, with our own scripts for the force constants and sums", "known_error": "In our tests of r²SCAN, 11 of 136 crystals with a measured structure had an imaginary mode, and in 7 crystals whose lowest mode was at 20i to 73i cm⁻¹, VASP's lay within 9 cm⁻¹ of it."}, "notes": ["The LO–TO splitting is from Born charges and ε∞ found by perturbation theory in our DFT code with r²SCAN.", "The optical frequencies at Γ are without the shift of the longitudinal modes.", "The zone's boundary is listed only where a wave doubles the cell.", "A negative frequency is an imaginary one.", "Wavevectors q are in the reciprocal axes of the conventional cell.", "The vibrations are calculated without spin–orbit coupling, which can shift them with such heavy atoms.", "The remaining notes are on the crystal's structure and ground state.", "The gap of an oxide of Zn, Cd, In or tetravalent Sn in r²SCAN is often half the real one.", "With spin–orbit coupling a gap in r²SCAN is usually too narrow, so it needn't be nearer the real one than the gap without."], "caution": "Some of these results are doubtful; see the notes after them.", "values": {"has_imaginary_modes": null, "highest_frequency_cm-1": 780, "optical_frequencies_at_gamma_cm-1": [20, 21, 43, 45, 47, 48, 52, 59, 61, 62, 68, 68, 76, 78, 81, 85, 93, 96, 98, 102, 103, 109, 110, 112, 114, 117, 121, 124, 126, 131, 136, 140, 143, 144, 148, 148, 150, 152, 153, 156, 161, 162, 167, 175, 176, 188, 191, 198, 198, 200, 205, 206, 215, 217, 218, 223, 229, 235, 235, 243, 244, 252, 273, 286, 292, 294, 296, 304, 310, 328, 334, 335, 340, 342, 355, 359, 363, 367, 370, 375, 398, 403, 414, 416, 417, 446, 448, 450, 452, 473, 478, 480, 485, 496, 497, 516, 541, 546, 552, 556, 571, 685, 690, 699, 703, 703, 705, 717, 723, 724, 724, 733, 768, 768, 769, 770, 770], "highest_longitudinal_frequency_at_gamma_cm-1": 780, "frequencies_at_zone_boundary_cm-1": {"q = (0, 1/2, 0)": [10, 10, 27, 27, 46, 46, 48, 48, 51, 51, 55, 55, 60, 60, 72, 72, 81, 81, 81, 81, 102, 102, 106, 106, 108, 108, 111, 111, 118, 118, 125, 125, 134, 134, 141, 141, 142, 142, 157, 157, 159, 159, 169, 169, 174, 174, 180, 180, 185, 185, 194, 194, 200, 200, 211, 211, 217, 217, 225, 225, 228, 228, 250, 250, 276, 276, 297, 297, 298, 298, 316, 316, 319, 319, 344, 344, 346, 346, 367, 367, 371, 371, 376, 376, 413, 413, 416, 416, 447, 447, 450, 450, 478, 478, 494, 494, 499, 499, 530, 530, 550, 550, 571, 571, 692, 692, 698, 698, 710, 710, 718, 718, 745, 745, 750, 750, 769, 769, 770, 770], "q = (1/2, 0, 0)": [27, 27, 29, 29, 49, 49, 55, 55, 56, 56, 60, 60, 63, 63, 68, 68, 70, 70, 78, 78, 98, 98, 110, 110, 110, 110, 116, 116, 116, 116, 130, 130, 136, 136, 137, 137, 138, 138, 148, 148, 162, 162, 171, 171, 173, 173, 179, 179, 183, 183, 199, 199, 206, 206, 210, 210, 216, 216, 224, 224, 239, 239, 243, 243, 267, 267, 293, 293, 298, 298, 311, 311, 323, 323, 337, 337, 354, 354, 360, 360, 366, 366, 407, 407, 408, 408, 417, 417, 448, 448, 450, 450, 477, 477, 497, 497, 498, 498, 539, 539, 551, 551, 562, 562, 690, 690, 694, 694, 715, 715, 720, 720, 722, 722, 768, 768, 770, 770, 776, 776], "q = (1/2, 1/2, 0)": [33, 33, 35, 35, 35, 35, 43, 43, 51, 51, 56, 56, 72, 72, 74, 74, 78, 78, 79, 79, 101, 101, 103, 103, 110, 110, 114, 114, 121, 121, 129, 129, 136, 136, 136, 136, 144, 144, 147, 147, 155, 155, 160, 160, 170, 170, 177, 177, 187, 187, 188, 188, 200, 200, 208, 208, 226, 226, 226, 226, 232, 232, 247, 247, 282, 282, 288, 288, 298, 298, 307, 307, 324, 324, 341, 341, 351, 351, 359, 359, 370, 370, 387, 387, 412, 412, 417, 417, 448, 448, 448, 448, 476, 476, 497, 497, 510, 510, 523, 523, 557, 557, 562, 562, 699, 699, 700, 700, 706, 706, 708, 708, 726, 726, 765, 765, 770, 770, 776, 776], "q = (1/2, 0, 1/2)": [48, 48, 48, 48, 57, 57, 57, 57, 64, 64, 64, 64, 75, 75, 75, 75, 86, 86, 86, 86, 95, 95, 95, 95, 106, 106, 106, 106, 120, 120, 120, 120, 141, 141, 141, 141, 158, 158, 158, 158, 166, 166, 166, 166, 176, 176, 176, 176, 191, 191, 191, 191, 204, 204, 204, 204, 232, 232, 232, 232, 252, 252, 252, 252, 265, 265, 265, 265, 304, 304, 304, 304, 311, 311, 311, 311, 360, 360, 360, 360, 401, 401, 401, 401, 425, 425, 425, 425, 470, 470, 470, 470, 498, 498, 498, 498, 511, 511, 511, 511, 532, 532, 532, 532, 702, 702, 702, 702, 722, 722, 722, 722, 737, 737, 737, 737, 768, 768, 768, 768], "q = (1/2, 1/2, 1/2)": [48, 48, 48, 48, 59, 59, 59, 59, 63, 63, 63, 63, 70, 70, 70, 70, 88, 88, 88, 88, 95, 95, 95, 95, 106, 106, 106, 106, 120, 120, 120, 120, 144, 144, 144, 144, 145, 145, 145, 145, 165, 165, 165, 165, 182, 182, 182, 182, 186, 186, 186, 186, 203, 203, 203, 203, 243, 243, 243, 243, 251, 251, 251, 251, 262, 262, 262, 262, 301, 301, 301, 301, 313, 313, 313, 313, 362, 362, 362, 362, 401, 401, 401, 401, 425, 425, 425, 425, 470, 470, 470, 470, 498, 498, 498, 498, 514, 514, 514, 514, 528, 528, 528, 528, 705, 705, 705, 705, 718, 718, 718, 718, 739, 739, 739, 739, 768, 768, 768, 768], "q = (0, 0, 1/2)": [49, 49, 53, 53, 53, 53, 58, 58, 59, 59, 66, 66, 67, 67, 78, 78, 85, 85, 90, 90, 92, 92, 96, 96, 108, 108, 112, 112, 114, 114, 121, 121, 126, 126, 146, 146, 149, 149, 156, 156, 158, 158, 167, 167, 176, 176, 184, 184, 186, 186, 188, 188, 211, 211, 213, 213, 233, 233, 242, 242, 248, 248, 253, 253, 258, 258, 267, 267, 293, 293, 307, 307, 309, 309, 317, 317, 360, 360, 361, 361, 403, 403, 406, 406, 420, 420, 426, 426, 469, 469, 472, 472, 492, 492, 496, 496, 514, 514, 516, 516, 519, 519, 546, 546, 698, 698, 711, 711, 715, 715, 720, 720, 733, 733, 744, 744, 767, 767, 768, 768], "q = (0, 1/2, 1/2)": [52, 52, 52, 52, 57, 57, 57, 57, 63, 63, 63, 63, 71, 71, 71, 71, 88, 88, 88, 88, 93, 93, 93, 93, 110, 110, 110, 110, 116, 116, 116, 116, 147, 147, 147, 147, 160, 160, 160, 160, 165, 165, 165, 165, 178, 178, 178, 178, 188, 188, 188, 188, 201, 201, 201, 201, 234, 234, 234, 234, 251, 251, 251, 251, 266, 266, 266, 266, 300, 300, 300, 300, 313, 313, 313, 313, 360, 360, 360, 360, 404, 404, 404, 404, 423, 423, 423, 423, 470, 470, 470, 470, 493, 493, 493, 493, 514, 514, 514, 514, 532, 532, 532, 532, 706, 706, 706, 706, 716, 716, 716, 716, 739, 739, 739, 739, 768, 768, 768, 768]}, "dispersion_cm-1": {"(ζ, 0, 0)": {"ζ = 0": [0, 0, 0, 20, 21, 43, 45, 47, 49, 52, 59, 61, 62, 68, 68, 76, 78, "…", 768, 769, 770, 770, 780], "ζ = 1/12*": [-4, 5, 12, 22, 25, 43, 46, 47, 48, 53, 59, 61, 62, 68, 68, "…", 768, 769, 770, 770, 780], "ζ = 1/4*": [10, 15, 33, 37, 38, 39, 40, 50, 52, 57, 59, 60, 62, 65, 67, "…", 768, 770, 770, 771, 779], "ζ = 1/2": [27, 27, 29, 29, 49, 49, 55, 55, 56, 56, 60, 60, 63, 63, 68, 68, 70, 70, 78, 78, 98, 98, 110, 110, 110, 110, 116, 116, 116, 116, 130, 130, "…", 720, 720, 722, 722, 768, 768, 770, 770, 776, 776]}, "(0, ζ, 0)": {"ζ = 0": [0, 0, 0, 20, 21, 43, 45, 47, 49, 52, 59, 61, 62, 68, 68, 76, 78, "…", 768, 769, 770, 770, 770], "ζ = 5/24*": [-7, 9, 20, 22, 29, 43, 44, 48, 49, 51, 60, 62, 62, 64, 71, "…", 764, 769, 770, 770, 770], "ζ = 1/4": [-7, 11, 19, 27, 31, 42, 45, 49, 49, 51, 60, 61, 63, 63, 71, "…", 762, 769, 769, 770, 770], "ζ = 1/2": [10, 10, 27, 27, 46, 46, 48, 48, 51, 51, 55, 55, 60, 60, 72, 72, 81, 81, 81, 81, 102, 102, 106, 106, 108, 108, 111, 111, 118, 118, "…", 718, 718, 745, 745, 750, 750, 769, 769, 770, 770]}, "(0, 0, ζ)": {"ζ = 0": [0, 0, 0, 21, 34, 43, 45, 47, 49, 52, 59, 61, 62, 68, 76, 78, 81, "…", 768, 769, 770, 770, 771], "ζ = 1/4*": [27, 31, 37, 45, 51, 54, 55, 56, 59, 60, 61, 62, 63, 69, 70, "…", 759, 767, 768, 769, 769], "ζ = 1/2": [49, 49, 53, 53, 53, 53, 58, 58, 59, 59, 66, 66, 67, 67, 78, 78, 85, 85, 90, 90, 92, 92, 96, 96, 108, 108, 112, 112, 114, 114, "…", 720, 720, 733, 733, 744, 744, 767, 767, 768, 768]}}, "density_of_states": {"bin_width_cm-1": 40, "percent_of_modes": [2, 12, 11, 9, 10, 7, 5, 6, 3, 3, 5, 4, 4, 4, 0, 0, 0, 6, 4, 4], "percent_imaginary": "<0.1"}, "mean_frequency_cm-1": null, "zero_point_energy_meV_per_atom": null, "vibrational_entropy_J_per_K_mol_atoms": null, "isochoric_heat_capacity_J_per_K_mol_atoms": null}, "structure": {"cell": {"a": 10.507, "b": 10.136, "c": 5.629}, "sites": [["Bi", "8d", 0.2416, 0.1094, 0.2113], ["Cd", "4c", 0, 0.3887, 0.25], ["Ge", "4c", 0, 0.8481, 0.25], ["O", "8d", 0.0732, 0.2492, 0.5314], ["O", "8d", 0.1227, 0.0529, 0.8699], ["O", "8d", 0.1474, 0.4713, 0.0094]], "relaxed_in": "r²SCAN", "starting_structure": "a calculated one from the Materials Project"}, "ground_state": {"method": "r²SCAN", "program": "our DFT code", "energy_above_hull_meV_per_atom": 0, "magnetic_order": "none"}, "notes_on_the_results": {"notes": ["The force constants are from frozen waves at 8 distinct wavevectors, on a superlattice that is at least 11 Å across. One more wave was calculated, where the interpolation was imaginary.", "It isn't settled whether any mode is imaginary. The lowest calculated mode is 7i cm⁻¹ at q = (0, 1/4, 0). That mode's stiffness is within the calculation's noise of zero. It has 57% of its kinetic energy on Bi, 21% on O, 12% on Cd and 10% on Ge. O moves furthest.", "The sums over the modes don't count as values, since they need every mode to be real, which is in doubt. With every imaginary mode taken as a real one of the same size, the sums over the zone give a mean frequency of 305 cm⁻¹, a zero-point energy of 56.7 meV per atom, and at 298 K an entropy of 25.9 and a heat capacity of 20.1 J/(K·mol of atoms). The lowest gap in the spectrum runs from 437 to 446 cm⁻¹.", "The dispersion's lines are in the reciprocal axes of the conventional cell, and run from Γ up to the wave that doubles the primitive cell. A point with * is interpolated, which is least sure for the lowest branches, and can make a real mode imaginary. At ζ = 0 the longitudinal modes have their shift for that direction. A mode with * that lies below the lowest calculated one may be the interpolation's own error. Here the interpolation may well make the lowest modes too soft. Only the lowest and the highest modes are listed, and … stands for the rest.", "The remaining notes are on the crystal's structure and ground state.", "The ground state's band edges weren't searched for again with spin–orbit coupling, so its gap with that may be too wide."]}, "run_times": {"this_property": ["Our DFT code, r²SCAN single point, 159 runs: from 29 s (40 atoms, 64 k-points) to 14 min (160 atoms, 18 k-points) on 16 vCPUs, summing to 9.5 h.", "Our DFT code, r²SCAN DFPT permittivity and Born charges with their ground state (40 atoms, 24 k-points, further k-points of its own for the field's response): 93 s on 16 vCPUs (Intel Xeon).", "phonopy, phonon spectrum and thermal properties from given force constants (40 atoms): 8 s on 4 vCPUs (AMD EPYC).", "phonopy, phonon density of states from given force constants (40 atoms): 3 s on 4 vCPUs (AMD EPYC).", "phonopy, phonon dispersion from given force constants (40 atoms): 2 s on 4 vCPUs (AMD EPYC).", "Together these used 152 vCPU-hours."]}}